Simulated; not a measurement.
{"formula": "CoN", "space_group": "F-43m", "property": "Bader charges", "method": {"name": "r²SCAN, with Bader's analysis of the density", "program": "our DFT code", "known_error": "In our tests on over 100 crystals, our DFT code's and VASP's mean charges of an element differed by 0.01 e in the median, and by about 0.3 e at most, in perchlorates, where our DFT code's match a calculation with all the electrons."}, "notes": ["A Bader charge is not an oxidation state: in a salt it's usually smaller, and in an alloy it also counts how the atoms share the space.", "Our own script averages the atoms' charges, and gives any maximum of the density on a bond between two like atoms of a non-metal or metalloid to those atoms.", "Electrons between the atoms, as in an electride, count as an atom's unless the density has a maximum there.", "The remaining notes are on the crystal's structure and ground state.", "r²SCAN can give a metal moments that are too large, or that the real one lacks, and can choose the wrong order.", "r²SCAN puts the magnetic metals Cr, Fe and Co too low in energy beside many of their compounds, so this crystal's energy above the hull may be too high."], "caution": "The crystal's structure or ground state is in some doubt; see the notes after the results.", "structure": {"cell": {"a": 4.252}, "sites": [["Co", "4a", 0, 0, 0], ["N", "4c", 0.25, 0.25, 0.25]], "relaxed_in": "r²SCAN", "starting_structure": "a calculated one from the Materials Project"}, "values": {"mean_charges_e": {"Co": 1.11, "N": -1.11}, "mean_basin_volumes_Å3": {"Co": 9.0, "N": 10.2}}, "ground_state": {"method": "r²SCAN", "program": "our DFT code", "energy_above_hull_meV_per_atom": 119, "magnetic_order": "antiferromagnetic"}, "notes_on_the_results": {"notes": ["The remaining notes are on the crystal's structure and ground state.", "In its magnetic order, a distortion strains the crystal by up to 1.9%, which is averaged out in the structure that is given."]}, "run_times": {"this_property": ["Our DFT code, r²SCAN single point with Bader charges (4 atoms, 5,324 k-points, spin-polarised): 64 s on 4 vCPUs (Intel Xeon)."]}}